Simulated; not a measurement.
{"formula": "RbKAgF6", "space_group": "Cm", "property": "electric field gradients and quadrupole couplings", "method": {"name": "r²SCAN", "program": "dft", "known_error": "In our tests on 74 crystals, none a known magnet or with a U, 83 quadrupole couplings lay typically 10% from the measured ones, but small ones can be far off, and in four salts with nearly degenerate d orbitals Fe's Mössbauer splittings were mostly 1.6 to 3 times too large."}, "notes": ["The gradients are for atoms at rest. Vzz is the tensor's principal value of largest size. A coupling is the size of eQVzz/h, for the isotope's tabulated quadrupole moment Q (Stone, IAEA, INDC(NDS)-0833, 2021). A site's number counts its element's sites in the structure's order.", "The gradients are those of the magnetic state, whose order, uneven filling of the orbitals or slight distortion can give a site a gradient or an asymmetry that the structure's symmetry forbids. Where it makes a site's atoms differ, the largest is given. An NQR line leaves out the hyperfine field of that order, which would split it.", "The remaining notes are on the crystal's structure and ground state.", "r²SCAN can choose the wrong magnetic order, or give one to a crystal that really has none."], "caution": "The crystal's structure or ground state is in some doubt; see the notes after the results.", "values": {"sites": {"Rb": {"Vzz_1e21_V_per_m2": -0.66, "asymmetry": 0.6, "isotope": "87Rb", "quadrupole_coupling_size_MHz": 2.12, "highest_NQR_line_MHz": 1.12}, "K": {"Vzz_1e21_V_per_m2": 0.33, "asymmetry": 0.37, "Vzz_axis": "at 62° to its shortest bond (to F)", "isotope": "39K", "quadrupole_coupling_size_MHz": 0.487, "highest_NQR_line_MHz": 0.249}, "Ag": {"Vzz_1e21_V_per_m2": -18.2, "asymmetry": 0.06}, "F1": {"Vzz_1e21_V_per_m2": 16.6, "asymmetry": 0.02}, "F2": {"Vzz_1e21_V_per_m2": 16.7, "asymmetry": 0.11}, "F3": {"Vzz_1e21_V_per_m2": 24.2, "asymmetry": 0.06}, "F4": {"Vzz_1e21_V_per_m2": 24.4, "asymmetry": 0.03}}}, "structure": {"cell": {"a": 10.416, "b": 5.764, "c": 4.718, "beta": 90.13}, "sites": [["Rb", "2a", 0, 0, 0], ["K", "2a", 0.3441, 0, 0.5614], ["Ag", "2a", 0.6709, 0, 0.2842], ["F", "2a", 0.4946, 0, 0.0638], ["F", "2a", 0.844, 0, 0.5115], ["F", "4b", 0.0966, 0.259, 0.5138], ["F", "4b", 0.2466, 0.2573, 0.0585]], "relaxed_in": "r²SCAN", "starting_structure": "a calculated one from the Alexandria database"}, "ground_state": {"method": "r²SCAN", "program": "dft", "energy_above_hull_meV_per_atom": 4, "magnetic_order": "antiferromagnetic"}, "notes_on_the_results": {"notes": ["The remaining notes are on the crystal's structure and ground state.", "Without a U, the gap in r²SCAN of a compound with moments on an open d shell can be several times too narrow."]}, "run_times": {"this_property": ["r²SCAN single point with electric field gradients (18 atoms, 128 k-points, spin-polarised): 46 s on 16 vCPUs (Intel Xeon)."]}}